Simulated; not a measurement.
{"material": "amorphous Zn₀.₉Sc₀.₁O₁.₀₅ on 4H-SiC", "family": "amorphous insulators on GaN and silicon carbide", "design": {"channel": "4H-SiC", "host": "Zn", "guest": "Sc", "share": 0.1, "nitrogen": 0}, "what": "one periodic stack of amorphous Zn₀.₉Sc₀.₁O₁.₀₅ and 4H-SiC(0001), with two interfaces", "formula": "Sc6Zn56C120H24O77Si120", "method": "Quenched from the melt with the learned potential PET-MAD, and partly relaxed in r²SCAN with the channel's inner planes held. The barriers use this stack's line-up, HSE06 edges for the channel, and dielectric-dependent PBE0 edges for the vibrating glass. The channel is two mirrored halves, whose backs are capped with hydrogen and face each other across a gap.", "check_against_measurements": {"summary": "Barriers for holes were compared with 18 photoemission values from three groups, mostly of simple oxides on GaN. A change of insulator within one group's values was 0.63 eV off, against 1.03 eV for predicting no change, but among the metal oxides alone it was hardly better than predicting no change. Barriers for electrons failed the same check (1.6 eV off, no better than no change), and oxynitrides, the interface's own dipole and the other properties are unchecked.", "properties": {"barrier for holes": {"bar": "missed, with an error in a change of 0.63 eV, where 0.5 was allowed and predicting no change gives 1.03", "least_change_taken_as_resolved": "0.65 eV"}}, "failed": {"barrier for electrons": "an error in a change of 1.63 eV, against a bar of 0.50 and 1.60 for predicting no change"}}, "known_limit": "Against 12 measured cases on GaN and SiC, ten of this method's conduction edges were within about 0.8 eV, as often high as low. MgO's was about 3 eV too low, and that of an oxide of Al and Ti 1.5 eV too high. So a change in the barrier for electrons between insulators was no better than predicting none.", "caveats": ["By our own rule, a cell is partly crystallised if its cations' strongest Bragg peak is over half a perfect crystal's. Glassy ones have 0.15 to 0.4 of it, and some lie between.", "The hybrid's gaps of these glasses can miss those of real films by about 2 eV either way. Silica's is 9.9 eV against a measured 8.9 (Afanas'ev and Stesmans, 2000), and MgO's barriers on GaN are 2.3 eV for holes and 0.1 for electrons, against a measured 1.2 and 2.8 (Supardan and colleagues, 2019)."], "quench_ps": 13.8, "partly_crystallised": false, "strongest_bragg_peak_of_the_cations": 0.182, "barriers_ev": {"electrons": -2.072, "holes": 2.089}, "r2scan_gap_at_one_k_point_ev": 0.184, "largest_force_left_ev_angstrom": 0.495, "structure_from_learned_potential": {"lattice_angstrom": [[9.228, 5.328, 0.0], [-9.228, 5.328, 0.0], [0.0, 0.0, 48.322]], "sites_fractional": [["Si", 0.0004, 0.5016, 0.5684], ["Si", 0.1681, 0.8352, 0.568], ["Si", 0.9995, 0.0008, 0.5673], ["Si", 0.1671, 0.3362, 0.5673], ["Si", 0.3347, 0.6703, 0.5665], ["Si", 0.3348, 0.1677, 0.5669], ["Si", 0.4983, 0.4995, 0.5664], ["Si", 0.6669, 0.8309, 0.566], ["Si", 0.5036, 0.999, 0.5664], ["Si", 0.667, 0.3319, 0.5678], ["Si", 0.8319, 0.6647, 0.567], ["Si", 0.8336, 0.1682, 0.5674], ["C", 0.1667, 0.6691, 0.5545], ["C", 0.335, 0.0002, 0.5544], ["C", 0.1662, 0.1673, 0.5547], ["C", 0.3326, 0.5011, 0.5539], ["C", 0.5019, 0.8337, 0.5531], ["C", 0.5007, 0.3333, 0.5541], ["C", 0.6665, 0.6646, 0.5535], ["C", 0.8347, 0.0008, 0.5542], ["C", 0.6677, 0.1673, 0.554], ["C", 0.8329, 0.4992, 0.5543], ["C", 0.0001, 0.834, 0.555], ["C", 0.0005, 0.3346, 0.5546], ["Si", 0.1664, 0.6671, 0.5154], ["Si", 0.3335, 0.9997, 0.5152], ["Si", 0.1663, 0.1667, 0.5153], ["Si", 0.3329, 0.5001, 0.515], ["Si", 0.5002, 0.8334, 0.5147], ["Si", 0.5004, 0.3333, 0.5151], ["Si", 0.6665, 0.666, 0.5148], ["Si", 0.8338, 0.0004, 0.5151], ["Si", 0.6669, 0.1671, 0.5151], ["Si", 0.8331, 0.4996, 0.5154], ["Si", 1.0, 0.8334, 0.5154], ["Si", 0.0, 0.3337, 0.5155], ["C", 0.1667, 0.5, 0.5021], ["C", 0.3333, 0.8333, 0.5021], ["C", 0.1667, 1.0, 0.5021], ["C", 0.3333, 0.3333, 0.5021], ["C", 0.5, 0.6667, 0.5021], ["C", 0.5, 0.1667, 0.5021], ["C", 0.6667, 0.5, 0.5021], ["C", 0.8333, 0.8333, 0.5021], ["C", 0.6667, 1.0, 0.5021], ["C", 0.8333, 0.3333, 0.5021], ["C", 0.0, 0.6667, 0.5021], ["C", 0.0, 0.1667, 0.5021], ["Si", 0.1667, 0.5, 0.4629], ["Si", 0.3333, 0.8333, 0.4629], ["Si", 0.1667, 1.0, 0.4629], ["Si", 0.3333, 0.3333, 0.4629], ["Si", 0.5, 0.6667, 0.4629], ["Si", 0.5, 0.1667, 0.4629], ["Si", 0.6667, 0.5, 0.4629], ["Si", 0.8333, 0.8333, 0.4629], ["Si", 0.6667, 1.0, 0.4629], ["Si", 0.8333, 0.3333, 0.4629], ["Si", 0.0, 0.6667, 0.4629], ["Si", 0.0, 0.1667, 0.4629], ["C", 0.1667, 0.6667, 0.4499], ["C", 0.3333, 0.0, 0.4499], ["C", 0.1667, 0.1667, 0.4499], ["C", 0.3333, 0.5, 0.4499], ["C", 0.5, 0.8333, 0.4499], ["C", 0.5, 0.3333, 0.4499], ["C", 0.6667, 0.6667, 0.4499], ["C", 0.8333, 0.0, 0.4499], ["C", 0.6667, 0.1667, 0.4499], ["C", 0.8333, 0.5, 0.4499], ["C", 0.0, 0.8333, 0.4499], ["C", 0.0, 0.3333, 0.4499], ["Si", 0.1667, 0.6667, 0.4108], ["Si", 0.3333, 0.0, 0.4108], ["Si", 0.1667, 0.1667, 0.4108], ["Si", 0.3333, 0.5, 0.4108], ["Si", 0.5, 0.8333, 0.4108], ["Si", 0.5, 0.3333, 0.4108], ["Si", 0.6667, 0.6667, 0.4108], ["Si", 0.8333, 0.0, 0.4108], ["Si", 0.6667, 0.1667, 0.4108], ["Si", 0.8333, 0.5, 0.4108], ["Si", 0.0, 0.8333, 0.4108], ["Si", 0.0, 0.3333, 0.4108], ["C", 1.0, 0.5, 0.3979], ["C", 0.1667, 0.8333, 0.3979], ["C", 0.0, 0.0, 0.3979], ["C", 0.1667, 0.3333, 0.3979], ["C", 0.3333, 0.6667, 0.3979], ["C", 0.3333, 0.1667, 0.3979], ["C", 0.5, 0.5, 0.3979], ["C", 0.6667, 0.8333, 0.3979], ["C", 0.5, 1.0, 0.3979], ["C", 0.6667, 0.3333, 0.3979], ["C", 0.8333, 0.6667, 0.3979], ["C", 0.8333, 0.1667, 0.3979], ["Si", 1.0, 0.5, 0.3587], ["Si", 0.1667, 0.8333, 0.3587], ["Si", 0.0, 0.0, 0.3587], ["Si", 0.1667, 0.3333, 0.3587], ["Si", 0.3333, 0.6667, 0.3587], ["Si", 0.3333, 0.1667, 0.3587], ["Si", 0.5, 0.5, 0.3587], ["Si", 0.6667, 0.8333, 0.3587], ["Si", 0.5, 1.0, 0.3587], ["Si", 0.6667, 0.3333, 0.3587], ["Si", 0.8333, 0.6667, 0.3587], ["Si", 0.8333, 0.1667, 0.3587], ["C", 0.1667, 0.6667, 0.3456], ["C", 0.3333, 0.0, 0.3456], ["C", 0.1667, 0.1667, 0.3456], ["C", 0.3333, 0.5, 0.3456], ["C", 0.5, 0.8333, 0.3456], ["C", 0.5, 0.3333, 0.3456], ["C", 0.6667, 0.6667, 0.3456], ["C", 0.8333, 0.0, 0.3456], ["C", 0.6667, 0.1667, 0.3456], ["C", 0.8333, 0.5, 0.3456], ["C", 0.0, 0.8333, 0.3456], ["C", 0.0, 0.3333, 0.3456], ["H", 0.1667, 0.6667, 0.3235], ["H", 0.3333, 0.0, 0.3235], ["H", 0.1667, 0.1667, 0.3235], ["H", 0.3333, 0.5, 0.3235], ["H", 0.5, 0.8333, 0.3235], ["H", 0.5, 0.3333, 0.3235], ["H", 0.6667, 0.6667, 0.3235], ["H", 0.8333, 0.0, 0.3235], ["H", 0.6667, 0.1667, 0.3235], ["H", 0.8333, 0.5, 0.3235], ["H", 0.0, 0.8333, 0.3235], ["H", 0.0, 0.3333, 0.3235], ["Si", 0.9996, 0.5043, 0.0002], ["Si", 0.1686, 0.8387, 0.9996], ["Si", 0.9977, 0.0031, 0.9986], ["Si", 0.1666, 0.3358, 0.9987], ["Si", 0.3345, 0.6737, 0.9983], ["Si", 0.3314, 0.1681, 0.9997], ["Si", 0.499, 0.5034, 0.9996], ["Si", 0.6667, 0.8391, 0.9994], ["Si", 0.5028, 0.006, 0.9986], ["Si", 0.6662, 0.3363, 0.0008], ["Si", 0.8289, 0.6692, 0.9999], ["Si", 0.8331, 0.1716, 0.0001], ["C", 0.1668, 0.6702, 0.0126], ["C", 0.3342, 0.0035, 0.0128], ["C", 0.1648, 0.1688, 0.0124], ["C", 0.3321, 0.5039, 0.0118], ["C", 0.4998, 0.837, 0.0124], ["C", 0.4985, 0.3358, 0.0129], ["C", 0.6644, 0.6703, 0.013], ["C", 0.8333, 0.0042, 0.0127], ["C", 0.6674, 0.1706, 0.0134], ["C", 0.8334, 0.504, 0.0131], ["C", 0.999, 0.8365, 0.0121], ["C", 0.0013, 0.3378, 0.0126], ["Si", 0.1669, 0.6672, 0.0518], ["Si", 0.3336, 0.0006, 0.0517], ["Si", 0.1661, 0.1669, 0.0516], ["Si", 0.333, 0.5009, 0.0514], ["Si", 0.4997, 0.8337, 0.0515], ["Si", 0.4995, 0.3335, 0.0519], ["Si", 0.6661, 0.6673, 0.0519], ["Si", 0.8333, 0.0006, 0.0518], ["Si", 0.6665, 0.1669, 0.052], ["Si", 0.8336, 0.5008, 0.0521], ["Si", 1.0, 0.8341, 0.0516], ["Si", 0.0005, 0.3342, 0.0518], ["C", 0.1667, 0.5, 0.065], ["C", 0.3333, 0.8333, 0.065], ["C", 0.1667, 1.0, 0.065], ["C", 0.3333, 0.3333, 0.065], ["C", 0.5, 0.6667, 0.065], ["C", 0.5, 0.1667, 0.065], ["C", 0.6667, 0.5, 0.065], ["C", 0.8333, 0.8333, 0.065], ["C", 0.6667, 1.0, 0.065], ["C", 0.8333, 0.3333, 0.065], ["C", 0.0, 0.6667, 0.065], ["C", 0.0, 0.1667, 0.065], ["Si", 0.1667, 0.5, 0.1042], ["Si", 0.3333, 0.8333, 0.1042], ["Si", 0.1667, 1.0, 0.1042], ["Si", 0.3333, 0.3333, 0.1042], ["Si", 0.5, 0.6667, 0.1042], ["Si", 0.5, 0.1667, 0.1042], ["Si", 0.6667, 0.5, 0.1042], ["Si", 0.8333, 0.8333, 0.1042], ["Si", 0.6667, 1.0, 0.1042], ["Si", 0.8333, 0.3333, 0.1042], ["Si", 0.0, 0.6667, 0.1042], ["Si", 0.0, 0.1667, 0.1042], ["C", 0.1667, 0.6667, 0.1173], ["C", 0.3333, 0.0, 0.1173], ["C", 0.1667, 0.1667, 0.1173], ["C", 0.3333, 0.5, 0.1173], ["C", 0.5, 0.8333, 0.1173], ["C", 0.5, 0.3333, 0.1173], ["C", 0.6667, 0.6667, 0.1173], ["C", 0.8333, 0.0, 0.1173], ["C", 0.6667, 0.1667, 0.1173], ["C", 0.8333, 0.5, 0.1173], ["C", 0.0, 0.8333, 0.1173], ["C", 0.0, 0.3333, 0.1173], ["Si", 0.1667, 0.6667, 0.1563], ["Si", 0.3333, 0.0, 0.1563], ["Si", 0.1667, 0.1667, 0.1563], ["Si", 0.3333, 0.5, 0.1563], ["Si", 0.5, 0.8333, 0.1563], ["Si", 0.5, 0.3333, 0.1563], ["Si", 0.6667, 0.6667, 0.1563], ["Si", 0.8333, 0.0, 0.1563], ["Si", 0.6667, 0.1667, 0.1563], ["Si", 0.8333, 0.5, 0.1563], ["Si", 0.0, 0.8333, 0.1563], ["Si", 0.0, 0.3333, 0.1563], ["C", 1.0, 0.5, 0.1692], ["C", 0.1667, 0.8333, 0.1692], ["C", 0.0, 0.0, 0.1692], ["C", 0.1667, 0.3333, 0.1692], ["C", 0.3333, 0.6667, 0.1692], ["C", 0.3333, 0.1667, 0.1692], ["C", 0.5, 0.5, 0.1692], ["C", 0.6667, 0.8333, 0.1692], ["C", 0.5, 1.0, 0.1692], ["C", 0.6667, 0.3333, 0.1692], ["C", 0.8333, 0.6667, 0.1692], ["C", 0.8333, 0.1667, 0.1692], ["Si", 1.0, 0.5, 0.2084], ["Si", 0.1667, 0.8333, 0.2084], ["Si", 0.0, 0.0, 0.2084], ["Si", 0.1667, 0.3333, 0.2084], ["Si", 0.3333, 0.6667, 0.2084], ["Si", 0.3333, 0.1667, 0.2084], ["Si", 0.5, 0.5, 0.2084], ["Si", 0.6667, 0.8333, 0.2084], ["Si", 0.5, 1.0, 0.2084], ["Si", 0.6667, 0.3333, 0.2084], ["Si", 0.8333, 0.6667, 0.2084], ["Si", 0.8333, 0.1667, 0.2084], ["C", 0.1667, 0.6667, 0.2215], ["C", 0.3333, 0.0, 0.2215], ["C", 0.1667, 0.1667, 0.2215], ["C", 0.3333, 0.5, 0.2215], ["C", 0.5, 0.8333, 0.2215], ["C", 0.5, 0.3333, 0.2215], ["C", 0.6667, 0.6667, 0.2215], ["C", 0.8333, 0.0, 0.2215], ["C", 0.6667, 0.1667, 0.2215], ["C", 0.8333, 0.5, 0.2215], ["C", 0.0, 0.8333, 0.2215], ["C", 0.0, 0.3333, 0.2215], ["H", 0.1667, 0.6667, 0.2436], ["H", 0.3333, 0.0, 0.2436], ["H", 0.1667, 0.1667, 0.2436], ["H", 0.3333, 0.5, 0.2436], ["H", 0.5, 0.8333, 0.2436], ["H", 0.5, 0.3333, 0.2436], ["H", 0.6667, 0.6667, 0.2436], ["H", 0.8333, 0.0, 0.2436], ["H", 0.6667, 0.1667, 0.2436], ["H", 0.8333, 0.5, 0.2436], ["H", 0.0, 0.8333, 0.2436], ["H", 0.0, 0.3333, 0.2436], ["Zn", 0.8195, 0.9967, 0.6196], ["O", 0.1769, 0.3399, 0.6016], ["Zn", 0.7174, 0.9654, 0.7816], ["O", 0.9032, 0.6155, 0.7033], ["O", 0.281, 0.9698, 0.8413], ["Zn", 0.9614, 0.2981, 0.8984], ["O", 0.6241, 0.7034, 0.8435], ["O", 0.3294, 0.6805, 0.9642], ["Zn", 0.9663, 0.4461, 0.8328], ["O", 0.2469, 0.2859, 0.8194], ["Zn", 0.7159, 0.0667, 0.8459], ["Zn", 0.9804, 0.4569, 0.6375], ["O", 0.3649, 0.4853, 0.8728], ["Zn", 0.5855, 0.238, 0.8317], ["Zn", 0.1723, 0.1753, 0.6205], ["Zn", 0.5005, 0.3305, 0.9495], ["Zn", 0.7792, 0.5753, 0.8312], ["O", 0.1911, 0.1175, 0.7299], ["O", 0.6187, 0.5187, 0.7479], ["O", 0.1253, 0.505, 0.9094], ["O", 0.8275, 0.1632, 0.6011], ["O", 0.3781, 0.9252, 0.7566], ["Zn", 0.4927, 0.3628, 0.7248], ["Zn", 0.3517, 0.8756, 0.9446], ["O", 0.9036, 0.8378, 0.7331], ["Zn", 0.0862, 0.8098, 0.8419], ["O", 0.9956, 0.7299, 0.9125], ["Zn", 0.0062, 0.0465, 0.745], ["O", 0.6042, 0.1336, 0.8629], ["O", 0.0427, 0.3545, 0.8606], ["Zn", 0.2783, 0.4864, 0.7276], ["O", 0.7743, 0.5353, 0.8708], ["Zn", 0.3365, 0.5117, 0.6191], ["O", 0.6825, 0.73, 0.6915], ["O", 0.8756, 0.0466, 0.8399], ["Zn", 0.8153, 0.326, 0.9473], ["Zn", 0.826, 0.7144, 0.8927], ["O", 0.4953, 0.1901, 0.7155], ["O", 0.6739, 0.9708, 0.6469], ["O", 0.6647, 0.329, 0.6018], ["Zn", 0.0841, 0.7511, 0.6811], ["O", 0.3769, 0.6687, 0.7104], ["O", 0.9943, 0.0115, 0.9645], ["O", 0.0141, 0.3494, 0.8035], ["O", 0.881, 0.1039, 0.9098], ["O", 0.3236, 0.9147, 0.907], ["O", 0.3289, 0.1628, 0.6008], ["O", 0.5919, 0.9577, 0.8107], ["O", 0.6745, 0.7303, 0.9091], ["O", 0.9484, 0.7976, 0.6601], ["Zn", 0.9926, 0.8159, 0.6212], ["Zn", 0.6838, 0.7208, 0.732], ["Zn", 0.3495, 0.0076, 0.6185], ["O", 0.9724, 0.093, 0.6907], ["Zn", 0.3446, 0.3048, 0.8896], ["Zn", 0.8352, 0.8485, 0.8376], ["O", 0.4222, 0.6412, 0.6509], ["O", 0.8309, 0.2966, 0.6559], ["Sc", 0.2184, 0.5593, 0.8729], ["O", 0.8199, 0.6666, 0.9661], ["Zn", 0.3076, 0.1456, 0.8266], ["Zn", 0.6403, 0.8802, 0.6815], ["Zn", 0.4603, 0.0261, 0.683], ["O", 0.3276, 0.1739, 0.9658], ["O", 0.8292, 0.6646, 0.6011], ["Zn", 0.4957, 0.0379, 0.7871], ["Zn", 0.6828, 0.1788, 0.6274], ["Zn", 0.8926, 0.6623, 0.7452], ["O", 0.1433, 0.3927, 0.7538], ["Zn", 0.3994, 0.9456, 0.8704], ["O", 0.8347, 0.1783, 0.9662], ["O", 0.0784, 0.6245, 0.8549], ["Zn", 0.9144, 0.8945, 0.6919], ["Zn", 0.9933, 0.6845, 0.9504], ["Zn", 0.8785, 0.1957, 0.6812], ["Zn", 0.4563, 0.8241, 0.7371], ["O", 0.3634, 0.4003, 0.7031], ["O", 0.6764, 0.8449, 0.9655], ["Sc", 0.4536, 0.4705, 0.8351], ["O", 0.8717, 0.4857, 0.7572], ["O", 0.5117, 0.3438, 0.9111], ["Zn", 0.9757, 0.0377, 0.8876], ["Zn", 0.8221, 0.0138, 0.9457], ["O", 0.7756, 0.391, 0.8178], ["Sc", 0.6436, 0.3336, 0.8859], ["O", 0.1085, 0.6076, 0.6622], ["O", 0.1664, 0.3358, 0.9643], ["O", 0.2545, 0.2189, 0.656], ["O", 0.9973, 0.0018, 0.603], ["O", 0.3888, 0.5845, 0.8055], ["Zn", 0.1763, 0.5076, 0.9474], ["Zn", 0.4863, 0.7666, 0.8275], ["Zn", 0.187, 0.2015, 0.6933], ["O", 0.1711, 0.8384, 0.9657], ["Zn", 0.8857, 0.4447, 0.714], ["O", 0.3446, 0.6778, 0.6], ["Zn", 0.5385, 0.6943, 0.8816], ["O", 0.8208, 0.3631, 0.908], ["Zn", 0.6535, 0.6721, 0.9468], ["O", 0.6919, 0.1981, 0.7679], ["O", 0.4948, 0.4973, 0.6003], ["O", 0.5068, 0.9932, 0.6005], ["O", 0.6078, 0.5035, 0.8047], ["O", 0.1782, 0.1314, 0.9054], ["O", 0.9773, 0.881, 0.8701], ["Zn", 0.5538, 0.6139, 0.7814], ["Sc", 0.3057, 0.0189, 0.7303], ["Zn", 0.5125, 0.8215, 0.6223], ["O", 0.4757, 0.3084, 0.8542], ["O", 0.8638, 0.2671, 0.7187], ["O", 0.5968, 0.7864, 0.7593], ["Zn", 0.0502, 0.2259, 0.8323], ["O", 0.894, 0.0947, 0.7661], ["O", 0.5083, 0.0117, 0.9656], ["Sc", 0.6749, 0.3834, 0.7808], ["O", 0.005, 0.5105, 0.6012], ["Zn", 0.7778, 0.6131, 0.6743], ["O", 0.504, 0.5035, 0.9656], ["Zn", 0.2151, 0.4222, 0.7916], ["Zn", 0.2838, 0.6492, 0.6761], ["Zn", 0.4515, 0.2729, 0.655], ["Zn", 0.9669, 0.5624, 0.8917], ["Zn", 0.4896, 0.5546, 0.6776], ["O", 0.9958, 0.505, 0.9653], ["Zn", 0.1555, 0.9297, 0.904], ["O", 0.2587, 0.9064, 0.6958], ["Zn", 0.6547, 0.1524, 0.7294], ["Zn", 0.1631, 0.1649, 0.9456], ["O", 0.1695, 0.8511, 0.6023], ["O", 0.4859, 0.1159, 0.6483], ["O", 0.67, 0.8287, 0.5995], ["O", 0.6671, 0.3398, 0.967], ["Sc", 0.9256, 0.3003, 0.765], ["O", 0.4077, 0.762, 0.8644], ["O", 0.4738, 0.1997, 0.7973], ["O", 0.5773, 0.9763, 0.7067], ["O", 0.6039, 0.4727, 0.6569], ["Zn", 0.6597, 0.4968, 0.6175], ["O", 0.9243, 0.7585, 0.8168]]}, "structure_after_r2scan": {"lattice_angstrom": [[9.228, 5.328, 0.0], [-9.228, 5.328, 0.0], [0.0, 0.0, 48.322]], "sites_fractional": [["Si", 0.0009, 0.5011, 0.5686], ["Si", 0.168, 0.8343, 0.5681], ["Si", 0.9994, 0.9991, 0.5674], ["Si", 0.1674, 0.336, 0.5682], ["Si", 0.3344, 0.6701, 0.5669], ["Si", 0.3364, 0.168, 0.5671], ["Si", 0.4982, 0.4995, 0.5665], ["Si", 0.6669, 0.8301, 0.5661], ["Si", 0.5041, 0.9985, 0.5664], ["Si", 0.6674, 0.3315, 0.5676], ["Si", 0.831, 0.6634, 0.567], ["Si", 0.834, 0.1677, 0.5676], ["C", 0.1668, 0.6683, 0.5548], ["C", 0.3355, 0.9999, 0.5547], ["C", 0.1669, 0.1673, 0.5553], ["C", 0.3321, 0.5008, 0.5544], ["C", 0.5017, 0.8328, 0.5534], ["C", 0.5014, 0.3337, 0.5542], ["C", 0.6662, 0.6643, 0.5536], ["C", 0.8346, 0.0003, 0.5545], ["C", 0.6681, 0.1667, 0.5542], ["C", 0.8336, 0.4987, 0.5546], ["C", 0.9999, 0.8327, 0.5552], ["C", 0.001, 0.334, 0.5551], ["Si", 0.1665, 0.667, 0.5154], ["Si", 0.3337, 0.9997, 0.5152], ["Si", 0.1664, 0.1669, 0.5154], ["Si", 0.3327, 0.5, 0.5151], ["Si", 0.5001, 0.8331, 0.5147], ["Si", 0.5005, 0.3334, 0.5151], ["Si", 0.6664, 0.6658, 0.5148], ["Si", 0.8338, 0.0003, 0.5151], ["Si", 0.667, 0.1669, 0.5151], ["Si", 0.8333, 0.4995, 0.5154], ["Si", 0.9999, 0.833, 0.5153], ["Si", 0.0003, 0.3336, 0.5155], ["C", 0.1667, 0.5, 0.5021], ["C", 0.3333, 0.8333, 0.5021], ["C", 0.1667, 1.0, 0.5021], ["C", 0.3333, 0.3333, 0.5021], ["C", 0.5, 0.6667, 0.5021], ["C", 0.5, 0.1667, 0.5021], ["C", 0.6667, 0.5, 0.5021], ["C", 0.8333, 0.8333, 0.5021], ["C", 0.6667, 1.0, 0.5021], ["C", 0.8333, 0.3333, 0.5021], ["C", 0.0, 0.6667, 0.5021], ["C", 0.0, 0.1667, 0.5021], ["Si", 0.1667, 0.5, 0.4629], ["Si", 0.3333, 0.8333, 0.4629], ["Si", 0.1667, 1.0, 0.4629], ["Si", 0.3333, 0.3333, 0.4629], ["Si", 0.5, 0.6667, 0.4629], ["Si", 0.5, 0.1667, 0.4629], ["Si", 0.6667, 0.5, 0.4629], ["Si", 0.8333, 0.8333, 0.4629], ["Si", 0.6667, 1.0, 0.4629], ["Si", 0.8333, 0.3333, 0.4629], ["Si", 0.0, 0.6667, 0.4629], ["Si", 0.0, 0.1667, 0.4629], ["C", 0.1667, 0.6667, 0.4499], ["C", 0.3333, 0.0, 0.4499], ["C", 0.1667, 0.1667, 0.4499], ["C", 0.3333, 0.5, 0.4499], ["C", 0.5, 0.8333, 0.4499], ["C", 0.5, 0.3333, 0.4499], ["C", 0.6667, 0.6667, 0.4499], ["C", 0.8333, 0.0, 0.4499], ["C", 0.6667, 0.1667, 0.4499], ["C", 0.8333, 0.5, 0.4499], ["C", 0.0, 0.8333, 0.4499], ["C", 0.0, 0.3333, 0.4499], ["Si", 0.1667, 0.6667, 0.4108], ["Si", 0.3333, 0.0, 0.4108], ["Si", 0.1667, 0.1667, 0.4108], ["Si", 0.3333, 0.5, 0.4108], ["Si", 0.5, 0.8333, 0.4108], ["Si", 0.5, 0.3333, 0.4108], ["Si", 0.6667, 0.6667, 0.4108], ["Si", 0.8333, 0.0, 0.4108], ["Si", 0.6667, 0.1667, 0.4108], ["Si", 0.8333, 0.5, 0.4108], ["Si", 0.0, 0.8333, 0.4108], ["Si", 0.0, 0.3333, 0.4108], ["C", 1.0, 0.5, 0.3979], ["C", 0.1667, 0.8333, 0.3979], ["C", 0.0, 0.0, 0.3979], ["C", 0.1667, 0.3333, 0.3979], ["C", 0.3333, 0.6667, 0.3979], ["C", 0.3333, 0.1667, 0.3979], ["C", 0.5, 0.5, 0.3979], ["C", 0.6667, 0.8333, 0.3979], ["C", 0.5, 1.0, 0.3979], ["C", 0.6667, 0.3333, 0.3979], ["C", 0.8333, 0.6667, 0.3979], ["C", 0.8333, 0.1667, 0.3979], ["Si", 1.0, 0.5, 0.3587], ["Si", 0.1667, 0.8333, 0.3587], ["Si", 0.0, 0.0, 0.3587], ["Si", 0.1667, 0.3333, 0.3587], ["Si", 0.3333, 0.6667, 0.3587], ["Si", 0.3333, 0.1667, 0.3587], ["Si", 0.5, 0.5, 0.3587], ["Si", 0.6667, 0.8333, 0.3587], ["Si", 0.5, 1.0, 0.3587], ["Si", 0.6667, 0.3333, 0.3587], ["Si", 0.8333, 0.6667, 0.3587], ["Si", 0.8333, 0.1667, 0.3587], ["C", 0.1667, 0.6667, 0.3456], ["C", 0.3333, 0.0, 0.3456], ["C", 0.1667, 0.1667, 0.3456], ["C", 0.3333, 0.5, 0.3456], ["C", 0.5, 0.8333, 0.3456], ["C", 0.5, 0.3333, 0.3456], ["C", 0.6667, 0.6667, 0.3456], ["C", 0.8333, 0.0, 0.3456], ["C", 0.6667, 0.1667, 0.3456], ["C", 0.8333, 0.5, 0.3456], ["C", 0.0, 0.8333, 0.3456], ["C", 0.0, 0.3333, 0.3456], ["H", 0.1667, 0.6667, 0.3235], ["H", 0.3333, 0.0, 0.3235], ["H", 0.1667, 0.1667, 0.3235], ["H", 0.3333, 0.5, 0.3235], ["H", 0.5, 0.8333, 0.3235], ["H", 0.5, 0.3333, 0.3235], ["H", 0.6667, 0.6667, 0.3235], ["H", 0.8333, 0.0, 0.3235], ["H", 0.6667, 0.1667, 0.3235], ["H", 0.8333, 0.5, 0.3235], ["H", 0.0, 0.8333, 0.3235], ["H", 0.0, 0.3333, 0.3235], ["Si", 0.9985, 0.5006, 0.0004], ["Si", 0.1675, 0.8358, 0.9994], ["Si", 0.9966, 0.9992, 0.9994], ["Si", 0.1655, 0.3321, 0.9992], ["Si", 0.3327, 0.6686, 0.999], ["Si", 0.331, 0.1652, 0.0002], ["Si", 0.4979, 0.4995, 0.9998], ["Si", 0.6647, 0.8348, 0.9999], ["Si", 0.5021, 0.0034, 0.9991], ["Si", 0.6659, 0.3339, 0.001], ["Si", 0.8285, 0.6666, 0.0001], ["Si", 0.8323, 0.1682, 0.0004], ["C", 0.1658, 0.6676, 0.0125], ["C", 0.3331, 0.0005, 0.0127], ["C", 0.1642, 0.1658, 0.0126], ["C", 0.3314, 0.5004, 0.012], ["C", 0.4984, 0.8339, 0.0125], ["C", 0.4981, 0.3331, 0.013], ["C", 0.6635, 0.6671, 0.013], ["C", 0.8318, 0.0007, 0.0129], ["C", 0.6669, 0.1683, 0.0134], ["C", 0.8329, 0.5016, 0.0131], ["C", 0.9986, 0.8334, 0.0122], ["C", 0.0005, 0.3348, 0.0127], ["Si", 0.1666, 0.6669, 0.0518], ["Si", 0.3333, 0.9999, 0.0518], ["Si", 0.166, 0.1664, 0.0518], ["Si", 0.3329, 0.5002, 0.0516], ["Si", 0.4995, 0.8332, 0.0516], ["Si", 0.4995, 0.3331, 0.052], ["Si", 0.6659, 0.6667, 0.052], ["Si", 0.8329, 0.0, 0.0519], ["Si", 0.6665, 0.1666, 0.0521], ["Si", 0.8335, 0.5004, 0.0521], ["Si", 0.9999, 0.8334, 0.0517], ["Si", 0.0003, 0.3337, 0.0519], ["C", 0.1667, 0.5, 0.065], ["C", 0.3333, 0.8333, 0.065], ["C", 0.1667, 1.0, 0.065], ["C", 0.3333, 0.3333, 0.065], ["C", 0.5, 0.6667, 0.065], ["C", 0.5, 0.1667, 0.065], ["C", 0.6667, 0.5, 0.065], ["C", 0.8333, 0.8333, 0.065], ["C", 0.6667, 1.0, 0.065], ["C", 0.8333, 0.3333, 0.065], ["C", 0.0, 0.6667, 0.065], ["C", 0.0, 0.1667, 0.065], ["Si", 0.1667, 0.5, 0.1042], ["Si", 0.3333, 0.8333, 0.1042], ["Si", 0.1667, 1.0, 0.1042], ["Si", 0.3333, 0.3333, 0.1042], ["Si", 0.5, 0.6667, 0.1042], ["Si", 0.5, 0.1667, 0.1042], ["Si", 0.6667, 0.5, 0.1042], ["Si", 0.8333, 0.8333, 0.1042], ["Si", 0.6667, 1.0, 0.1042], ["Si", 0.8333, 0.3333, 0.1042], ["Si", 0.0, 0.6667, 0.1042], ["Si", 0.0, 0.1667, 0.1042], ["C", 0.1667, 0.6667, 0.1173], ["C", 0.3333, 0.0, 0.1173], ["C", 0.1667, 0.1667, 0.1173], ["C", 0.3333, 0.5, 0.1173], ["C", 0.5, 0.8333, 0.1173], ["C", 0.5, 0.3333, 0.1173], ["C", 0.6667, 0.6667, 0.1173], ["C", 0.8333, 0.0, 0.1173], ["C", 0.6667, 0.1667, 0.1173], ["C", 0.8333, 0.5, 0.1173], ["C", 0.0, 0.8333, 0.1173], ["C", 0.0, 0.3333, 0.1173], ["Si", 0.1667, 0.6667, 0.1563], ["Si", 0.3333, 0.0, 0.1563], ["Si", 0.1667, 0.1667, 0.1563], ["Si", 0.3333, 0.5, 0.1563], ["Si", 0.5, 0.8333, 0.1563], ["Si", 0.5, 0.3333, 0.1563], ["Si", 0.6667, 0.6667, 0.1563], ["Si", 0.8333, 0.0, 0.1563], ["Si", 0.6667, 0.1667, 0.1563], ["Si", 0.8333, 0.5, 0.1563], ["Si", 0.0, 0.8333, 0.1563], ["Si", 0.0, 0.3333, 0.1563], ["C", 1.0, 0.5, 0.1692], ["C", 0.1667, 0.8333, 0.1692], ["C", 0.0, 0.0, 0.1692], ["C", 0.1667, 0.3333, 0.1692], ["C", 0.3333, 0.6667, 0.1692], ["C", 0.3333, 0.1667, 0.1692], ["C", 0.5, 0.5, 0.1692], ["C", 0.6667, 0.8333, 0.1692], ["C", 0.5, 1.0, 0.1692], ["C", 0.6667, 0.3333, 0.1692], ["C", 0.8333, 0.6667, 0.1692], ["C", 0.8333, 0.1667, 0.1692], ["Si", 1.0, 0.5, 0.2084], ["Si", 0.1667, 0.8333, 0.2084], ["Si", 0.0, 0.0, 0.2084], ["Si", 0.1667, 0.3333, 0.2084], ["Si", 0.3333, 0.6667, 0.2084], ["Si", 0.3333, 0.1667, 0.2084], ["Si", 0.5, 0.5, 0.2084], ["Si", 0.6667, 0.8333, 0.2084], ["Si", 0.5, 1.0, 0.2084], ["Si", 0.6667, 0.3333, 0.2084], ["Si", 0.8333, 0.6667, 0.2084], ["Si", 0.8333, 0.1667, 0.2084], ["C", 0.1667, 0.6667, 0.2215], ["C", 0.3333, 0.0, 0.2215], ["C", 0.1667, 0.1667, 0.2215], ["C", 0.3333, 0.5, 0.2215], ["C", 0.5, 0.8333, 0.2215], ["C", 0.5, 0.3333, 0.2215], ["C", 0.6667, 0.6667, 0.2215], ["C", 0.8333, 0.0, 0.2215], ["C", 0.6667, 0.1667, 0.2215], ["C", 0.8333, 0.5, 0.2215], ["C", 0.0, 0.8333, 0.2215], ["C", 0.0, 0.3333, 0.2215], ["H", 0.1667, 0.6667, 0.2436], ["H", 0.3333, 0.0, 0.2436], ["H", 0.1667, 0.1667, 0.2436], ["H", 0.3333, 0.5, 0.2436], ["H", 0.5, 0.8333, 0.2436], ["H", 0.5, 0.3333, 0.2436], ["H", 0.6667, 0.6667, 0.2436], ["H", 0.8333, 0.0, 0.2436], ["H", 0.6667, 0.1667, 0.2436], ["H", 0.8333, 0.5, 0.2436], ["H", 0.0, 0.8333, 0.2436], ["H", 0.0, 0.3333, 0.2436], ["Zn", 0.823, 0.9948, 0.619], ["O", 0.1767, 0.3413, 0.6032], ["Zn", 0.7301, 0.9445, 0.7864], ["O", 0.8899, 0.5613, 0.6999], ["O", 0.2609, 0.9294, 0.8432], ["Zn", 0.9486, 0.2678, 0.8982], ["O", 0.6025, 0.6624, 0.8418], ["O", 0.3261, 0.6699, 0.9646], ["Zn", 0.9541, 0.4048, 0.831], ["O", 0.2273, 0.2384, 0.8193], ["Zn", 0.6932, 0.0231, 0.8428], ["Zn", 0.9876, 0.4189, 0.6343], ["O", 0.3494, 0.4418, 0.872], ["Zn", 0.5652, 0.1887, 0.8315], ["Zn", 0.1735, 0.1721, 0.6197], ["Zn", 0.4999, 0.3245, 0.9496], ["Zn", 0.7653, 0.5314, 0.8313], ["O", 0.171, 0.0427, 0.7264], ["O", 0.6239, 0.467, 0.7449], ["O", 0.1168, 0.475, 0.9087], ["O", 0.8297, 0.1639, 0.6017], ["O", 0.3674, 0.8733, 0.7538], ["Zn", 0.4932, 0.3145, 0.7221], ["Zn", 0.3585, 0.8576, 0.9465], ["O", 0.8986, 0.7802, 0.7326], ["Zn", 0.0677, 0.771, 0.8422], ["O", 0.9913, 0.7107, 0.9116], ["Zn", 0.9927, 0.9964, 0.7434], ["O", 0.5921, 0.0907, 0.8631], ["O", 0.0238, 0.3057, 0.8594], ["Zn", 0.2709, 0.4336, 0.7267], ["O", 0.7608, 0.5043, 0.8713], ["Zn", 0.3441, 0.5197, 0.6196], ["O", 0.6764, 0.6906, 0.6927], ["O", 0.8391, 0.9995, 0.8267], ["Zn", 0.8127, 0.3185, 0.9478], ["Zn", 0.8146, 0.6868, 0.8922], ["O", 0.4802, 0.1328, 0.7137], ["O", 0.6912, 0.9645, 0.6496], ["O", 0.6648, 0.3269, 0.6018], ["Zn", 0.0683, 0.701, 0.6769], ["O", 0.3819, 0.6197, 0.7119], ["O", 0.9916, 0.0032, 0.9652], ["O", 0.9996, 0.3106, 0.8012], ["O", 0.8771, 0.0767, 0.9101], ["O", 0.3257, 0.8859, 0.9085], ["O", 0.3349, 0.1648, 0.6011], ["O", 0.5639, 0.9094, 0.809], ["O", 0.659, 0.697, 0.9082], ["O", 0.9436, 0.7627, 0.6596], ["Zn", 0.9901, 0.8087, 0.6208], ["Zn", 0.683, 0.6757, 0.7339], ["Zn", 0.3482, 0.0047, 0.6183], ["O", 0.9592, 0.0462, 0.6903], ["Zn", 0.3358, 0.2658, 0.8894], ["Zn", 0.8135, 0.8074, 0.8359], ["O", 0.4303, 0.6481, 0.6537], ["O", 0.8331, 0.2753, 0.6565], ["Sc", 0.2009, 0.5147, 0.8716], ["O", 0.8198, 0.6639, 0.9661], ["Zn", 0.2911, 0.1, 0.8255], ["Zn", 0.618, 0.8212, 0.6781], ["Zn", 0.4744, 0.9982, 0.6807], ["O", 0.3275, 0.1689, 0.9662], ["O", 0.8249, 0.6607, 0.6012], ["Zn", 0.4818, 0.9954, 0.7841], ["Zn", 0.68, 0.1796, 0.6259], ["Zn", 0.8729, 0.5852, 0.7402], ["O", 0.1355, 0.3383, 0.7523], ["Zn", 0.3844, 0.9043, 0.871], ["O", 0.8356, 0.1729, 0.9664], ["O", 0.0606, 0.5815, 0.8543], ["Zn", 0.9085, 0.8503, 0.6935], ["Zn", 0.9894, 0.6747, 0.9507], ["Zn", 0.8391, 0.1218, 0.679], ["Zn", 0.4677, 0.7831, 0.7378], ["O", 0.3556, 0.3478, 0.7015], ["O", 0.6712, 0.8366, 0.9658], ["Sc", 0.4336, 0.4226, 0.8345], ["O", 0.8694, 0.4396, 0.7617], ["O", 0.5031, 0.3087, 0.911], ["Zn", 0.9731, 0.0027, 0.8909], ["Zn", 0.8201, 0.0056, 0.9472], ["O", 0.7568, 0.3445, 0.8193], ["Sc", 0.6341, 0.2992, 0.8856], ["O", 0.0915, 0.5306, 0.6682], ["O", 0.1646, 0.3287, 0.9647], ["O", 0.2368, 0.1576, 0.6553], ["O", 0.9968, 0.9973, 0.6032], ["O", 0.3692, 0.5369, 0.8054], ["Zn", 0.172, 0.4974, 0.9473], ["Zn", 0.4587, 0.7215, 0.8266], ["Zn", 0.1713, 0.149, 0.6924], ["O", 0.1693, 0.8329, 0.9651], ["Zn", 0.9063, 0.3959, 0.6929], ["O", 0.3441, 0.6794, 0.6009], ["Zn", 0.5229, 0.653, 0.8805], ["O", 0.8141, 0.3381, 0.9079], ["Zn", 0.6512, 0.6657, 0.9472], ["O", 0.6782, 0.154, 0.7665], ["O", 0.4936, 0.4976, 0.6006], ["O", 0.51, 0.9934, 0.6009], ["O", 0.5931, 0.4595, 0.804], ["O", 0.1719, 0.0986, 0.9077], ["O", 0.9471, 0.8537, 0.8677], ["Zn", 0.5519, 0.5884, 0.785], ["Sc", 0.2928, 0.9521, 0.7258], ["Zn", 0.5158, 0.8265, 0.6213], ["O", 0.462, 0.2665, 0.854], ["O", 0.8534, 0.2324, 0.715], ["O", 0.6028, 0.7488, 0.7611], ["Zn", 0.025, 0.1797, 0.8296], ["O", 0.8817, 0.0547, 0.7621], ["O", 0.5094, 0.0092, 0.966], ["Sc", 0.6703, 0.342, 0.7807], ["O", 0.0069, 0.5106, 0.6017], ["Zn", 0.7635, 0.5791, 0.6741], ["O", 0.5013, 0.496, 0.9657], ["Zn", 0.1997, 0.3728, 0.7905], ["Zn", 0.2881, 0.6518, 0.6805], ["Zn", 0.44, 0.251, 0.6549], ["Zn", 0.9591, 0.537, 0.8918], ["Zn", 0.4725, 0.5265, 0.6799], ["O", 0.9948, 0.4987, 0.9653], ["Zn", 0.1646, 0.9096, 0.9104], ["O", 0.266, 0.8316, 0.6905], ["Zn", 0.6537, 0.1145, 0.7277], ["Zn", 0.1611, 0.1566, 0.9472], ["O", 0.1697, 0.8489, 0.6027], ["O", 0.4881, 0.101, 0.6486], ["O", 0.6698, 0.8275, 0.5999], ["O", 0.6681, 0.3383, 0.9671], ["Sc", 0.9182, 0.2683, 0.7608], ["O", 0.3876, 0.7184, 0.864], ["O", 0.4578, 0.1516, 0.7973], ["O", 0.5749, 0.9317, 0.7052], ["O", 0.587, 0.4499, 0.656], ["Zn", 0.656, 0.4925, 0.6172], ["O", 0.9072, 0.7148, 0.8172]]}, "definitions": "The barrier for holes is the channel's valence edge less the insulator's, and that for electrons is the insulator's conduction edge less the channel's. By our own rule, the glass's valence edge passes over one filled level for every 20 anions, which in oxides usually puts it 0.2 to 0.7 eV under the highest, and with nitrogen can put it further. Its conduction edge passes over up to as many empty levels that are spread over fewer than ten atoms.", "run_times": ["r²SCAN and HSE06 on the channel's crystal (8 atoms): 8 s on 16 vCPUs (Intel Xeon).", "melt, quench and vibrations of the glass with PET-MAD, 6 runs (131 atoms): 2,087 to 3,070 s each on 4 vCPUs (AMD EPYC).", "r²SCAN relaxation of the glass in the DFT code, 6 runs (131 atoms): 145 to 1,230 s each on 16 vCPUs (AMD EPYC, Intel Xeon).", "levels of the glass in the DFT code, once with HSE06 and twice with dielectric-dependent PBE0, 6 runs (131 atoms): 496 to 3,375 s each on 16 vCPUs (AMD EPYC, Intel Xeon).", "melt and quench of the insulator on the channel with PET-MAD, 10 runs (307 atoms): 758 to 4,069 s each on 16 vCPUs (AMD EPYC, Intel Xeon).", "r²SCAN relaxation of the stack in the DFT code, 10 runs (403 atoms): 287 to 671 s each on 16 vCPUs (AMD EPYC, Intel Xeon)."]}